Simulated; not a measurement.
{"formula": "VTeI", "space_group": "P2_1/m", "property": "magnetocrystalline anisotropy and orbital moments", "method": {"name": "r²SCAN with spin–orbit coupling, in the projected form, by second variation", "program": "dft", "known_error": "Our tests hardly cover such a crystal, and so don't give its error. r²SCAN has no unique form for spins that can tilt. On 60 random magnets with small cells, in the DFT code but with older PAW data and coarser k-meshes, the spin–orbit part in its multicollinear form, which we trust less, differed from the projected form's by a median of 21%, and had the other sign for 6. In the projected form, second variation came within 10% of self-consistent runs for 56 of the 58 of those that had both."}, "notes": ["The anisotropy is for 0 K, and includes the dipolar energy. We haven't tested the orbital moments against measurements.", "The remaining notes are on the crystal's structure and ground state.", "Without a U, the gap in r²SCAN+rVV10 of a compound with moments on an open d shell can be several times too narrow.", "r²SCAN+rVV10 can choose the wrong magnetic order, or give one to a crystal that really has none."], "caution": "Some of these results are doubtful; see the notes after them.", "values": {"anisotropy_constant_MJ_per_m3": 0.085, "anisotropy_energy_meV_per_magnetic_atom": 0.046, "hard_axis": "[−0.22 0 1]", "direction_is_clear_of_the_known_error": false, "spin_magnetisation_T": 0.27, "orbital_moments_μB": {"spins along b": {"V": -0.017, "Te": 0.031, "I": 0.014}, "spins along [1 0 0.23]": {"V": 0.001, "Te": 0.02, "I": 0.012}}}, "structure": {"cell": {"a": 6.608, "b": 3.934, "c": 6.716, "beta": 90.68}, "sites": [["V", "2e", 0.2057, 0.25, 0.4987], ["Te", "2e", 0.9129, 0.25, 0.7593], ["I", "2e", 0.5816, 0.25, 0.2745]], "relaxed_in": "r²SCAN+rVV10", "starting_structure": "a calculated one from the Alexandria database"}, "ground_state": {"method": "r²SCAN+rVV10", "program": "dft", "energy_above_hull_meV_per_atom": 58, "magnetic_order": "ferromagnetic"}, "notes_on_the_results": {"notes": ["These values may be far off, even in sign, since it is an insulator whose V has 1 of one spin's d orbitals, and none of the other's, over 80% full.", "Spin–orbit coupling is added to the collinear state by second variation. In r²SCAN the spin moments within atomic spheres are V 2.04, Te −0.17, I −0.07 μB. Without spin–orbit coupling, and on a rough k-mesh, the gap is about 0.6 eV.", "The easiest direction comes out as b. Spins along [1 0 0.23] cost 0.046 meV per magnetic atom more, and along [−0.22 0 1], the hardest, 2.806. The barrier between the first two is K = 0.09 MJ/m³, to within about 0.04 from the k-points and their smearing. K is less than semilocal functionals usually miss by in an insulator, so which direction is easier isn't settled.", "In meV per magnetic atom, the energy along [1 0 0.23] less that along b is made of +0.046 from spin–orbit coupling in second variation and +0.000 from the dipolar fields between the atoms (without a sample's shape). Half the change in each element's spin–orbit energy is V +0.037, Te +0.056, I −0.033. That splits what two elements cause together equally between them, and would add up to the first part if second order were exact.", "Orbital moments are means over a site's atoms, projected on orthogonalised (Löwdin) atomic orbitals, in second variation, and positive where parallel to the atom's spin.", "The anisotropy field 2|K|/M would be 0.80 T and the hardness 1.22, but no field, magnetic hardness or energy product is given as a value, since K's sign isn't settled.", "The dipolar part is summed over the spin density of the run without spin–orbit coupling. It leaves out each atom's field on itself, taking an atom to be all the points that lie nearest to it.", "In its projected form, r²SCAN sees the spin density only along the direction that is being tested, so a tilt of the spins away from that direction has no exchange field.", "The finest k-mesh has 840 points, with a smearing of 0.05 eV. The directions are compared by their free energies at that smearing. The PAW data and the cutoff, of 429 eV, are the defaults of the DFT code."]}, "run_times": {"this_property": ["r²SCAN single point (6 atoms, 105 k-points, spin-polarised): 14 s on 4 vCPUs (Intel Xeon).", "NumPy and SciPy, dipolar sum over the spin density: 5 s on 4 vCPUs (Intel Xeon).", "r²SCAN single point with force-theorem magnetic anisotropy, continued from the converged state (6 atoms, 105 k-points, 840-point k-mesh for the non-self-consistent bands, spin-polarised): 2.1 min on 4 vCPUs (Intel Xeon).", "Together these used 9.9 vCPU-minutes."]}}